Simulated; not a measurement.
{"formula": "K4CeTb3S8", "space_group": "R-3m", "property": "relaxed structure and formation energy", "method": {"name": "r²SCAN+rVV10", "program": "our DFT code", "known_error": "On compounds with a large volume per atom in our tests, it missed measured formation enthalpies by 0.06 eV per atom and volumes by 1.7% on average. Its competing phases and elements may have used any of our builds. Put on one zero, their energies agreed within 0.13 meV per atom in nine of ten, but about one magnetic run in fifty ended in another state."}, "notes": ["A learned potential took the relaxation's first steps, and DFT finished it. No distortion of lower symmetry was looked for, except any that an order of spins or orbitals brings, so the crystal may be unstable against one.", "The hull is built from a list of measured and predicted phases of these elements, in the same method. Most of those were relaxed by a learned potential and then loosely by DFT, which in a few left the potential's cell as it was.", "A label such as K1 counts that element's sites, in the structure's order.", "The formation energy is relative to bcc K, fcc Ce, hcp Tb (taken without spin, though weak 5d moments would lower that metal by about 20 meV per atom in r²SCAN with 4f frozen) and orthorhombic S₈.", "Our list of phases has no other structure of this formula, so none was compared.", "Tb is calculated as trivalent, with its 4f electrons held in the core, so their moment and levels are left out. Its PAW file is pslibrary's, regenerated with an added f projector that was set by agreement with VASP.", "Holding 4f in the core leaves false steps in formation energy from one lanthanide to the next. The energy above the hull mostly cancels these steps. r²SCAN leaves the 4f electron of trivalent Ce at the Fermi level, which can make an insulator a metal. A partly filled 4f shell has several states in r²SCAN, and a calculation can end in one that is up to 0.1 eV per atom above the lowest. A frozen 4f shell overstates the lanthanides' contraction. In our r²SCAN tests against measured cells, insulators' volumes were typically 2% too large with Pr or Nd and 1 to 2% too small with Dy to Tm, against 0.5% too large with Y, La or Lu.", "Beside the open 4f shell of trivalent Ce, Eu or Yb, the gap in r²SCAN+rVV10 usually opens at the 4f levels, and was 4 to 8 times too narrow in our tests on five oxides.", "r²SCAN+rVV10 can choose the wrong magnetic order, or give one to a crystal that really has none.", "The moment on Ce is the spin alone, without the orbital moment, which opposes the spin and is usually larger."], "caution": "Some of these results are doubtful; see the notes after them.", "values": {"formation_energy_eV_per_atom": -2.183, "energy_above_hull_meV_per_atom": 4, "band_gap_eV": 0.66, "density_g_per_cm3": 4.07, "volume_Å3_per_atom": 26.23, "magnetic_order_without_the_4f_moments_of_Tb": "ferromagnetic", "kind_of_order_is_decided_in_this_method": false, "net_moment_without_the_4f_moments_of_Tb_μB_per_formula_unit": 1.0, "dimensions_of_bonding": 3, "is_polar": false, "nearest_neighbours_Å": {"Tb–S": 2.77, "Ce–S": 2.84, "K–S": 3.14}, "neighbours": {"K1": "6 S at 3.14 Å [KS₆ octahedron, angles 79 to 101°]", "K2": "6 S (2 at 3.19 and 4 at 3.20 Å) [KS₆ octahedron, angles 79 to 101°]", "Ce": "6 S at 2.84 Å [CeS₆ octahedron, angles 85 to 95°]", "Tb": "6 S (4 at 2.77 and 2 at 2.79 Å) [TbS₆ octahedron, angles 85 to 95°]", "S1": "3 Tb at 2.79 Å and 3 K at 3.19 Å", "S2": "2 Tb at 2.77 Å, 1 Ce at 2.84 Å and 3 K (1 at 3.14 and 2 at 3.20 Å)"}, "lowest_mixture_of_other_formulas": [{"formula": "KTbS2", "space_group": "R-3m", "share_of_atoms": 0.75, "formation_energy_eV_per_atom": -2.202, "structure_is_from": "the Materials Project"}, {"formula": "KCeS2", "space_group": "R-3m", "share_of_atoms": 0.25, "formation_energy_eV_per_atom": -2.144, "structure_is_from": "the Materials Project"}], "energy_above_that_mixture_meV_per_atom": 4}, "structure": {"cell": {"a": 8.166, "c": 21.801}, "sites": [["K", "3a", 0, 0, 0], ["K", "9e", 0.5, 0, 0], ["Ce", "3b", 0, 0, 0.5], ["Tb", "9d", 0.5, 0, 0.5], ["S", "6c", 0, 0, 0.2348], ["S", "18h", 0.1627, 0.8373, 0.0977]], "relaxed_in": "r²SCAN+rVV10", "before_relaxation": {"source": "a calculated one from the Alexandria database", "space_group": "R-3m", "cell": {"a": 8.222, "c": 22.106}, "sites": [["K", "3a", 0, 0, 0], ["K", "9e", 0.5, 0, 0], ["Ce", "3b", 0, 0, 0.5], ["Tb", "9d", 0.5, 0, 0.5], ["S", "6c", 0, 0, 0.234], ["S", "18h", 0.1634, 0.8366, 0.0988]]}}, "notes_on_the_results": {"notes": ["Another state ties with parallel spins, which are shown by convention.", "Through its 6 S, Ce shares edges with 6 Tb. Through its 6 S, Tb shares edges with 2 Ce and 4 Tb. That count leaves out K.", "The magnetic order is undecided, since the lowest states are too close to rank with confidence. The spins lie 8.2 Å or more apart and hardly couple, so they would be paramagnetic at all but the lowest temperatures.", "Whether the band gap is direct is left open, since the calculated cell is nearly 4 copies of a smaller one, whose bands it folds together."]}, "run_times": {"relaxation_and_ground_state": ["The learned potential PET-OMat, first guess at the structure, which DFT may not use (16 atoms): 9 s on 4 vCPUs (AMD EPYC).", "Our DFT code, r²SCAN+rVV10 single point, 2 runs (16 atoms): 20 s (4×4×4 k-mesh, light settings) and 41 s (3×3×3 k-mesh, spin-polarised) on 4 vCPUs (Intel Xeon).", "Our DFT code, r²SCAN+rVV10 single point, 2 runs (32 atoms, 32 k-points, spin-polarised, light settings): 23 to 31 s each on 16 vCPUs (Intel Xeon).", "Our DFT code, r²SCAN+rVV10 relaxation (16 atoms, 4×4×4 k-mesh, spin-polarised, 5 steps): 27 s on 16 vCPUs (Intel Xeon).", "Our DFT code, r²SCAN+rVV10 single point, 5 runs (spin-polarised): from 20 s (16 atoms, 4×4×4 k-mesh, light settings) to 86 s (32 atoms, 64 k-points) on 16 vCPUs (Intel Xeon), summing to 3.9 min.", "Our DFT code, r²SCAN+rVV10 single point with band energies, 2 runs (16 atoms, 128 k-points, spin-polarised): 66 s (bands at 50 k-points) and 1.8 min (bands at 18 k-points) on 16 vCPUs (Intel Xeon).", "Together these used 2.3 vCPU-hours."]}}